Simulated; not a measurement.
{"material": "amorphous SiO₂/largely crystalline HfO₂ with an oxide layer of 50% Sr and 50% Ti", "family": "dipole layers between amorphous silica and largely crystalline hafnia", "design": {"dopant": "Sr", "codopant": "Ti", "share": 50}, "added_cations_1e14_per_cm2": {"Sr": 3.63, "Ti": 3.63}, "method": "Learned potentials made this structure. NEP89 quenched the two films, and PET-MAD relaxed them, and then, with every mass set to 25 u, melted the middle of the stack at 5000 K, held it at 3200 K for 4.5 ps, cooled it to 1400 K in 9 ps and then to 100 K, and relaxed it. r²SCAN at 500 eV (PAW, Γ point, dipole correction) then relaxed it for up to 12 steps, towards 0.12 eV/Å. Atoms tagged 0 stayed where the potentials put them, and those tagged 2 moved as one body. The undoped stacks' and crystalline oxides' values were calculated beforehand in the DFT code, with the same PAW files. A threshold shift is the vacuum step of a blank, which is the same stack with a layer of HfO₂, less this stack's.", "check_against_measurements": "This method missed its check: for six elements, differences between mean shifts were 0.32 V off, where 0.25 was allowed and predicting no change gives 0.44. That supports a large change's direction, and not its size. The other quantities are unchecked. Measured with Sr alone, in other stacks: the most negative of five caps of unknown dose (Kirsch et al., Applied Physics Letters, 2008), whose shifts were 0.25 to 0.6 V in size (Sivasubramani et al., VLSI Symposium 2007). Measured with Ti alone, in other stacks: about +0.25 V for 1 nm of its oxide (Maeng et al., Applied Physics Letters 96, 082905, 2010).", "limits": "There is no silicon channel, gate metal or fixed charge, and the layer was put at the interface by hand. The potentials have no explicit long-range electrostatics. PET-MAD's energies favour large dipoles more than r²SCAN's do, so it probably exaggerates differences between layers. The slab's free faces can set its gap. The melt's height is fixed by an assumed volume for each oxide, which the added thickness mostly repeats.", "note": "This is one small glass. Its step scatters from glass to glass by 0.6 to 1.2 V, depending on the layer, so only the mean of many is a prediction. A state's shares are as the DFT code divides it among the atoms, and another division would give other shares.", "zero_of_the_shifts": "The blank only adds HfO₂ to HfO₂, which should shift nothing, yet its vacuum step lies 0.26 ± 0.05 V from that of the stack with no layer, for an unknown cause. So the zero of these shifts is unsure by about that much, and those from the blank were mostly more negative than the measured ones.", "threshold_shift_of_all_cells_V": {"mean": -0.597, "standard_error": 0.075, "cells": 128, "mean_from_the_stack_with_no_layer": -0.332}, "r2SCAN": {"vacuum_step_hafnia_less_silica_eV": -1.323, "slab_gap_eV": 2.873, "highest_filled_state_shares": {"Si": 0.01, "O": 0.93, "Hf": 0.03, "Ti": 0.0, "Sr": 0.03}, "lowest_empty_state_shares": {"Si": 0.01, "O": 0.24, "Hf": 0.0, "Ti": 0.74, "Sr": 0.0}, "threshold_shift_V": -0.157, "largest_force_left_eV_per_angstrom": 0.256, "dopants": {"Sr": {"effective_coordination_number": 5.37, "oxygen_bond_angstrom": 2.512, "share_of_its_oxygens_on_Si": 0.21, "share_of_its_oxygens_on_Hf": 0.68}, "Ti": {"effective_coordination_number": 4.19, "oxygen_bond_angstrom": 1.857, "share_of_its_oxygens_on_Si": 0.25, "share_of_its_oxygens_on_Hf": 0.62}}, "Si_O_Si_bridges": 45, "oxygens_on_one_Si": 7, "O_O_bonds": 0}, "structure_from_the_learned_potentials": {"cell_angstrom": [10.5, 10.5, 29.0], "elements": "Si O Si O O O O O O Si O O Si O O O Si O O O Si O O O Si O O O O O Si O Si Si Si Si Si Si O O O O O Si Si O O O Si O O Si O Si Si O O Si O Si O O O O Si O O O O O Si O O Hf O O O O O O O O Hf Hf O Hf O O Hf O O O O O O O O O Hf Hf Hf Hf Hf Hf Hf O Hf O O O O O Hf Hf Hf Hf O O O Hf O O O Hf O O O Hf O O O O O Hf Hf O O O O Hf O Hf O O Ti O O O Sr O O Ti Ti O O Sr O O Sr O Sr O Ti O", "tags": "00101001100001000111111100000101000011100011011011010110011001000110111021122122111211212121211222121211122111121121221122221122221212211212122111111111111111111111", "positions_angstrom": [[4.132, 8.754, 6.088], [2.688, 8.373, 5.386], [0.95, 0.052, 11.604], [7.721, 10.191, 6.449], [8.59, 8.235, 12.249], [3.812, 10.216, 6.696], [1.936, 1.716, 6.206], [5.951, 1.598, 10.41], [5.565, 9.169, 11.069], [5.612, 3.394, 6.8], [0.353, 2.418, 8.296], [10.269, 0.332, 6.802], [8.254, 7.881, 8.623], [9.446, 3.138, 10.462], [8.756, 3.938, 8.058], [3.432, 5.638, 8.506], [9.342, 2.672, 8.89], [0.919, 4.124, 12.171], [3.389, 7.944, 12.146], [6.007, 4.147, 10.946], [4.445, 8.048, 10.889], [3.713, 2.944, 10.32], [8.522, 10.196, 13.997], [1.753, 6.56, 10.536], [0.407, 1.832, 6.758], [3.043, 1.366, 8.476], [9.001, 9.326, 8.606], [4.945, 4.82, 6.377], [0.233, 7.231, 5.708], [1.168, 9.007, 11.162], [9.237, 6.753, 6.146], [3.561, 8.089, 9.553], [8.638, 3.799, 6.432], [2.546, 6.866, 9.131], [3.883, 5.871, 6.951], [1.753, 7.31, 6.234], [1.796, 7.668, 11.821], [8.503, 9.89, 12.443], [3.854, 0.339, 10.773], [9.83, 2.774, 5.931], [2.514, 5.866, 6.056], [5.71, 3.415, 8.404], [9.841, 0.133, 11.802], [3.258, 1.074, 13.45], [7.04, 8.724, 6.23], [4.417, 5.153, 12.857], [1.908, 0.314, 12.905], [8.46, 1.379, 8.412], [5.338, 3.024, 9.961], [1.445, 1.198, 10.548], [4.424, 7.41, 6.976], [8.28, 6.806, 11.557], [5.634, 8.903, 5.426], [5.592, 5.452, 11.799], [9.777, 4.016, 11.859], [9.16, 6.843, 7.769], [8.917, 5.226, 5.718], [2.98, 1.47, 10.058], [7.916, 7.2, 10.036], [3.354, 1.25, 6.907], [6.888, 8.104, 7.752], [9.35, 5.612, 11.557], [7.098, 3.296, 6.135], [4.581, 2.198, 6.396], [8.854, 0.055, 7.562], [4.829, 0.723, 12.95], [7.166, 0.188, 11.94], [1.863, 7.658, 7.853], [5.217, 6.624, 10.791], [2.261, 5.26, 14.48], [5.482, 0.301, 11.387], [8.114, 7.74, 5.483], [9.256, 1.402, 23.56], [4.336, 10.394, 16.326], [8.132, 4.89, 19.954], [6.447, 1.4, 23.61], [9.257, 4.905, 23.557], [8.234, 8.415, 19.99], [1.517, 3.151, 21.798], [4.012, 8.401, 23.561], [2.899, 4.912, 19.937], [5.463, 1.356, 19.641], [1.979, 8.561, 17.791], [0.051, 10.149, 23.186], [7.072, 4.97, 15.83], [7.154, 1.48, 17.569], [4.007, 1.407, 23.556], [8.321, 3.411, 17.913], [7.884, 1.402, 22.087], [0.76, 5.296, 16.486], [4.048, 6.65, 21.601], [2.901, 1.392, 20.002], [9.263, 8.403, 23.56], [9.411, 6.303, 14.771], [2.759, 6.525, 17.927], [4.004, 4.905, 23.561], [6.446, 4.9, 23.611], [4.042, 3.158, 21.601], [9.486, 6.642, 19.526], [5.301, 6.651, 23.186], [6.881, 8.309, 18.395], [2.636, 4.903, 22.085], [9.526, 3.102, 19.476], [6.884, 4.906, 18.16], [4.208, 6.613, 19.459], [6.767, 3.152, 21.797], [0.054, 6.652, 23.182], [1.096, 7.208, 13.193], [8.264, 9.902, 17.902], [8.287, 1.372, 19.696], [5.904, 1.097, 16.014], [9.293, 3.15, 21.603], [1.711, 4.688, 18.154], [4.436, 3.082, 19.444], [7.884, 4.902, 22.086], [4.429, 10.17, 19.57], [9.296, 10.15, 21.602], [1.197, 4.902, 23.608], [5.826, 3.172, 17.866], [9.608, 10.129, 19.422], [1.197, 1.4, 23.614], [6.453, 8.403, 23.612], [6.77, 10.151, 21.794], [5.296, 3.152, 23.184], [8.19, 6.678, 18.003], [3.111, 0.066, 17.934], [6.772, 6.653, 21.8], [5.304, 10.15, 23.185], [1.52, 10.152, 21.798], [4.047, 10.148, 21.604], [0.293, 1.359, 19.886], [9.297, 6.653, 21.6], [5.421, 4.918, 19.643], [2.639, 8.403, 22.087], [2.633, 1.402, 22.087], [5.683, 9.89, 17.891], [8.503, 1.557, 16.162], [1.523, 6.653, 21.792], [5.602, 6.686, 17.854], [0.047, 3.15, 23.187], [2.952, 3.034, 18.028], [7.888, 8.402, 22.088], [1.203, 8.4, 23.61], [5.494, 8.331, 19.865], [7.556, 6.246, 14.648], [2.93, 8.479, 19.725], [3.179, 0.737, 15.017], [0.66, 10.38, 17.913], [7.166, 1.722, 13.97], [3.071, 2.68, 13.286], [6.633, 7.575, 15.18], [1.626, 1.451, 18.579], [0.727, 6.539, 15.003], [0.493, 2.882, 17.956], [0.2, 8.172, 19.041], [9.684, 9.874, 15.88], [7.014, 6.094, 12.532], [9.004, 3.463, 13.165], [9.524, 3.706, 15.718], [3.558, 8.562, 16.373], [4.358, 6.464, 15.616], [0.904, 7.996, 16.086], [2.572, 4.371, 12.973], [0.168, 4.992, 19.42]]}, "structure_after_r2SCAN": {"cell_angstrom": [10.5, 10.5, 29.0], "elements": "Si O Si O O O O O O Si O O Si O O O Si O O O Si O O O Si O O O O O Si O Si Si Si Si Si Si O O O O O Si Si O O O Si O O Si O Si Si O O Si O Si O O O O Si O O O O O Si O O Hf O O O O O O O O Hf Hf O Hf O O Hf O O O O O O O O O Hf Hf Hf Hf Hf Hf Hf O Hf O O O O O Hf Hf Hf Hf O O O Hf O O O Hf O O O Hf O O O O O Hf Hf O O O O Hf O Hf O O Ti O O O Sr O O Ti Ti O O Sr O O Sr O Sr O Ti O", "tags": "00101001100001000111111100000101000011100011011011010110011001000110111021122122111211212121211222121211122111121121221122221122221212211212122111111111111111111111", "positions_angstrom": [[4.132, 8.754, 6.088], [2.688, 8.373, 5.386], [1.03, 0.083, 11.586], [7.721, 10.191, 6.449], [8.794, 8.173, 12.148], [3.812, 10.216, 6.696], [1.936, 1.716, 6.206], [6.024, 1.602, 10.459], [5.631, 9.158, 10.914], [5.612, 3.394, 6.8], [0.353, 2.418, 8.296], [10.269, 0.332, 6.802], [8.254, 7.881, 8.623], [9.468, 3.094, 10.44], [8.756, 3.938, 8.058], [3.432, 5.638, 8.506], [9.342, 2.672, 8.89], [1.122, 4.06, 11.882], [3.51, 7.933, 12.084], [6.206, 4.142, 10.871], [4.543, 8.006, 10.808], [3.805, 2.985, 10.334], [8.567, 10.01, 13.96], [1.782, 6.584, 10.533], [0.407, 1.832, 6.758], [3.043, 1.366, 8.476], [9.001, 9.326, 8.606], [4.945, 4.82, 6.377], [0.233, 7.231, 5.708], [1.339, 9.092, 11.048], [9.237, 6.753, 6.146], [3.612, 8.057, 9.513], [8.638, 3.799, 6.432], [2.546, 6.866, 9.131], [3.883, 5.871, 6.951], [1.753, 7.31, 6.234], [1.909, 7.744, 11.744], [8.585, 9.798, 12.407], [3.916, 0.388, 10.795], [9.83, 2.774, 5.931], [2.514, 5.866, 6.056], [5.71, 3.415, 8.404], [9.928, 0.107, 11.827], [3.343, 1.008, 13.438], [7.04, 8.724, 6.23], [4.67, 5.073, 12.804], [1.921, 0.292, 12.959], [8.46, 1.379, 8.412], [5.436, 3.024, 9.962], [1.525, 1.28, 10.601], [4.424, 7.41, 6.976], [8.444, 6.761, 11.472], [5.634, 8.903, 5.426], [5.793, 5.44, 11.731], [9.972, 4.005, 11.728], [9.16, 6.843, 7.769], [8.917, 5.226, 5.718], [3.046, 1.51, 10.06], [7.925, 7.16, 10.009], [3.354, 1.25, 6.907], [6.888, 8.104, 7.752], [9.517, 5.582, 11.426], [7.098, 3.296, 6.135], [4.581, 2.198, 6.396], [8.854, 0.055, 7.562], [4.897, 0.508, 12.979], [7.256, 0.09, 11.873], [1.863, 7.658, 7.853], [5.318, 6.586, 10.733], [2.44, 5.236, 14.085], [5.563, 0.249, 11.369], [8.114, 7.74, 5.483], [9.863, 1.23, 23.077], [4.841, 10.241, 15.808], [8.712, 4.745, 19.507], [7.054, 1.227, 23.127], [9.864, 4.732, 23.074], [8.811, 8.24, 19.452], [2.124, 2.978, 21.315], [4.62, 8.228, 23.078], [3.476, 4.74, 19.472], [6.069, 1.172, 19.09], [2.529, 8.441, 17.387], [0.658, 9.977, 22.704], [7.384, 4.892, 15.452], [7.629, 1.345, 17.157], [4.614, 1.235, 23.073], [8.829, 3.254, 17.509], [8.492, 1.229, 21.604], [1.196, 5.269, 16.224], [4.656, 6.478, 21.118], [3.505, 1.239, 19.523], [9.87, 8.23, 23.077], [9.749, 6.141, 14.566], [3.325, 6.361, 17.472], [4.612, 4.732, 23.078], [7.053, 4.728, 23.128], [4.649, 2.985, 21.118], [10.042, 6.492, 19.044], [5.908, 6.479, 22.704], [7.462, 8.128, 17.675], [3.243, 4.73, 21.602], [10.093, 2.935, 19.014], [7.399, 4.755, 17.802], [4.796, 6.456, 19.002], [7.374, 2.979, 21.314], [0.661, 6.479, 22.699], [1.166, 7.352, 13.087], [8.863, 9.763, 17.373], [8.862, 1.195, 19.237], [6.275, 1.12, 15.647], [9.9, 2.978, 21.12], [2.256, 4.533, 17.775], [4.99, 2.907, 18.982], [8.491, 4.729, 21.603], [5.06, 9.959, 19.074], [9.903, 9.977, 21.12], [1.805, 4.729, 23.125], [6.344, 3.061, 17.434], [10.153, 9.939, 18.924], [1.804, 1.228, 23.131], [7.061, 8.23, 23.129], [7.378, 9.978, 21.312], [5.904, 2.979, 22.702], [8.765, 6.449, 17.506], [3.696, -0.166, 17.509], [7.379, 6.48, 21.317], [5.911, 9.977, 22.702], [2.128, 9.979, 21.315], [4.654, 9.976, 21.121], [0.88, 1.21, 19.418], [9.904, 6.48, 21.117], [5.986, 4.739, 19.286], [3.247, 8.23, 21.604], [3.24, 1.229, 21.604], [6.226, 9.728, 17.309], [8.947, 1.514, 15.715], [2.13, 6.481, 21.31], [6.108, 6.428, 17.421], [0.654, 2.978, 22.704], [3.495, 2.882, 17.578], [8.496, 8.229, 21.605], [1.811, 8.227, 23.127], [6.114, 8.16, 19.264], [7.945, 6.298, 14.55], [3.533, 8.301, 19.293], [3.298, 0.731, 15.016], [1.23, 10.231, 17.473], [7.506, 1.799, 13.727], [3.219, 2.599, 13.15], [7.279, 7.657, 15.439], [2.203, 1.294, 18.121], [1.033, 6.514, 14.808], [1.037, 2.735, 17.481], [0.806, 8.009, 18.632], [10.4, 10.076, 15.308], [7.188, 6.109, 12.468], [9.293, 3.448, 13.062], [10.023, 3.639, 15.411], [4.022, 8.407, 15.827], [4.724, 6.221, 15.31], [1.272, 7.976, 15.814], [2.777, 4.279, 12.666], [0.731, 4.811, 19.031]]}, "run_times": ["melt and quench of 2 cells with the learned potential PET-MAD, 64 runs (164 atoms): 2,207 to 5,026 s each on 4 vCPUs (AMD EPYC, Intel Xeon).", "r²SCAN relaxation, 128 runs (164 atoms): 118 to 1,129 s each on 16 vCPUs (AMD EPYC, Intel Xeon).", "HSE06 single point, 4 runs (164 atoms): 443 to 894 s each on 16 vCPUs (AMD EPYC, Intel Xeon)."]}